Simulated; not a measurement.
{"formula": "Fe2Pd6Zn", "space_group": "Fmmm", "property": "magnetic ground state among collinear orders", "method": {"name": "r²SCAN", "program": "dft", "known_error": "On metals of V to Ni other than oxides and halides in our tests, it told rightly whether a magnet has a net moment or is an antiferromagnet in 82 of 96, made strong magnets' net moments 14% too large on average, and gave moments to 13 of 22 that have no magnetic order. Its competing phases and elements may have used any of our builds. Put on one zero, their energies agreed within 0.13 meV per atom in nine of ten, but about one magnetic run in fifty ended in another state."}, "notes": ["The moments are spins alone, and a site's is that within a sphere whose radius is about 0.4 of its atom's shortest bond.", "A label such as Pd2 counts that element's sites, in the structure's order.", "r²SCAN puts the magnetic metals Cr, Fe and Co too low in energy beside many of their compounds, so one that has been made can seem unstable, most of all where that element is among its competing phases.", "Plain r²SCAN's moments in the antiferromagnetic metals that we tested were about right where the measured ones are large, but 1 to 2 μB too high where those are about 2 μB or less. Plain r²SCAN also gives moments, small or large, to many metals that have no magnetic order."], "caution": "Some of these results are doubtful; see the notes after them.", "structure": {"cell": {"a": 4.086, "b": 10.292, "c": 12.25}, "sites": [["Fe", "8i", 0, 0, 0.3356], ["Pd", "8h", 0, 0.3438, 0], ["Pd", "16m", 0, 0.1534, 0.168], ["Zn", "4a", 0, 0, 0]], "relaxed_in": "r²SCAN", "starting_structure": "a calculated one from the Alexandria database"}, "values": {"magnetic_order": "antiferromagnetic", "kind_of_order_is_decided_in_this_method": true, "net_moment_μB_per_formula_unit": 0.0, "site_moments_μB": {"Fe": [3.47, -3.47], "Pd2": [0.23, -0.23]}, "list_of_orders": [{"order": "the ground state's order (spins opposed in none of the Fe–Fe pairs at 2.94 Å, all at 4.03 Å, none at 5.51 Å and none at 5.54 Å)", "energy_meV_per_magnetic_atom": -2.5}, {"order": "parallel spins", "energy_meV_per_magnetic_atom": 0}, {"order": "spins opposed in none of the Fe–Fe pairs at 2.94 Å, none at 4.03 Å, all at 5.51 Å and all at 5.54 Å", "energy_meV_per_magnetic_atom": 5.8}, {"order": "spins opposed in none of the Fe–Fe pairs at 2.94 Å, all at 4.03 Å, all at 5.51 Å and all at 5.54 Å", "energy_meV_per_magnetic_atom": 45}, {"order": "spins opposed in all of the Fe–Fe pairs at 2.94 Å, all at 4.03 Å, none at 5.51 Å and all at 5.54 Å", "energy_meV_per_magnetic_atom": 57}]}, "ground_state": {"method": "r²SCAN", "program": "dft", "energy_above_hull_meV_per_atom": 16}, "notes_on_the_results": {"notes": ["By their coarse meshes of k-points, the list's energies can be several meV off.", "Spins are parallel out to 2.93 Å, and opposed in all of the Fe–Fe pairs at 4.03 Å and in none at 4.09 Å. The spins form (001) layers 2.1 to 4.0 Å apart, two up and two down.", "This is the lowest state found from 17 collinear starts. The list's distances and energies, per Fe, are from rougher runs with fewer k-points, on the structure relaxed from parallel spins. With the two compared states relaxed and with the full k-points, this state lies 6.2 meV per Fe below parallel spins. The list leaves out further states, from +56 up."]}}